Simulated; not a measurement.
{"formula": "CuAlTeS", "space_group": "Cc", "property": "point defect", "of": {"defect": "Al vacancy"}, "method": {"name": "HSE06 supercell at one k-point, with the atoms held where r²SCAN left them after a search in PBEsol, and corrected for its size", "program": "VASP 6.6.1, with our DFT code for the band gap and the permittivities, and pydefect 0.10.1 for the correction"}, "notes": ["Charges from +3 to −3 were calculated, in a supercell of 48 atoms whose images lie 10.5 Å apart. There, at one mean-value k-point, away from Γ, VASP relaxed 41 defect structures with PBEsol, and then, with r²SCAN, the best at each charge that the defect held. A relaxation stops, often at its first step in the second functional, once it is predicted to gain under 4 meV more in the first or 8 meV in the second, and that gain is counted. One that runs out of steps may have up to 50 meV left. The size correction (after Kumagai and Oba) uses a static permittivity of 9.3 to 9.8 by axis.", "At a charge of −1 or above, the vacancy's holes can bond the anions around it in many ways. So further starting structures brought those anions together, or moved one towards the empty site. The most promising new structures, if any, were also relaxed in r²SCAN, and count where it finds them clearly lower. A still lower one isn't ruled out.", "The remaining notes are on the crystal's structure and ground state.", "r²SCAN puts Cu's and Ag's filled d levels too high, so such a compound's gap is typically 0.6 to 1.1 eV too narrow, and can close."], "caution": "Some of these results are doubtful; see the notes after them.", "structure": {"cell": {"a": 8.003, "b": 8.001, "c": 6.83, "beta": 124.73}, "sites": [["Cu", "4a", 0, 0.1511, 0], ["Al", "4a", 0.0449, 0.3941, 0.4986], ["Te", "4a", 0.148, 0.121, 0.7497], ["S", "4a", 0.15, 0.3788, 0.249]], "relaxed_in": "r²SCAN", "starting_structure": "a calculated one from the Open Quantum Materials Database"}, "values": {"host_band_gap_eV": 2.48, "stable_charges": [0, -1, -2, -3], "further_charges_may_be_stable": true, "transition_levels": [{"charges": "0/-1", "above_valence_band_eV": null, "below_conduction_band_eV": null}, {"charges": "-1/-2", "above_valence_band_eV": 0.75, "below_conduction_band_eV": 1.73}, {"charges": "-2/-3", "above_valence_band_eV": 1.52, "below_conduction_band_eV": 0.96}]}, "ground_state": {"method": "r²SCAN", "program": "our DFT code", "energy_above_hull_meV_per_atom": 45, "magnetic_order": "none"}, "notes_on_the_results": {"notes": ["VASP then ran HSE06 on six of the defect's structures and on the perfect cell, with the atoms held. Those are the states that were stable in r²SCAN or might become so, and the hybrid hasn't tested any other charge. The valence-band top is the perfect cell's highest level, moved by r²SCAN's step from its k-point to the true top, and the gap of 2.5 eV is HSE06's by our DFT code. These values leave out spin–orbit coupling, which narrows the ground state's gap by 0.02 eV.", "A carrier is widely spread in the hybrid. In so small a cell its exchange with itself and the size correction then make its level too deep, so that isn't settled. In our tests such acceptors came out 0.15 to 0.35 eV deeper than measured.", "As the Fermi level rises through the gap, the defect's charge goes from 0 to −1, then −2, then −3. (0/−1) isn't settled, and came out 0.42 eV above the valence-band top and 2.06 eV below the conduction-band bottom. (−1/−2) lies 0.75 eV above the valence-band top and 1.73 eV below the conduction-band bottom. (−2/−3) lies 1.52 eV above the valence-band top and 0.96 eV below the conduction-band bottom. No positive state was found to be stable in the gap (though the crossing (+1/0) lies only 0.09 eV inside the valence band).", "Counting from the valence-band top, the study from r²SCAN's energies, in the same gap, has (+1/−1) at 0.21 eV; (−1/−2) at 1.12 eV; (−2/−3) at 1.74 eV.", "At a charge of −3, its 2 nearest S (at first 2.30 Å away) move about 0.05 Å outwards, and its 2 nearest Te (at first 2.61 Å away) move about 0.15 Å inwards. At a charge of −2, with one unpaired electron and 36% of the atoms' spin on one Te, its 2 nearest S (at first 2.30 Å away) move by under 0.05 Å on average, and its 2 nearest Te (at first 2.61 Å away) move about 0.15 Å inwards. At a charge of −1, its 2 nearest S (at first 2.30 Å away) move about 0.05 Å outwards, and its 2 nearest Te (at first 2.61 Å away) move about 0.15 Å inwards. At a charge of 0, with one unpaired electron and 55% of the atoms' spin on three Te, one Cu and two S, its 2 nearest S (at first 2.30 Å away) move about 0.05 Å outwards, and its 2 nearest Te (at first 2.61 Å away) move about 0.2 Å inwards.", "At a charge of 0 a carrier has a wide orbital, which in so small a cell gains up to 0.12 eV too much by exchange with itself, so it may be bound that much less.", "The study in r²SCAN has these doubts, which the hybrid hasn't tested. With the Fermi level at the conduction-band bottom, Cu on Al's site and a distant vacancy of Cu together cost 1.5 eV less, so there this vacancy may turn into such a pair.", "HSE06 often makes so wide a gap too narrow, by a few tenths of an eV or, in the widest, by over 2 eV, so levels may lie further from one edge or both than is given, and one just inside the true gap may be missed."], "on_the_method": {"known_error": "This sort of defect wasn't checked systematically, but donors' levels deeper than 0.1 eV were 0.3 eV from measured ones on average, and anion vacancies' 0.5 eV."}}, "run_times": {"this_property": ["Our DFT code, r²SCAN single point (8 atoms, 60 k-points): 6 s on 4 vCPUs (AMD EPYC 9R45).", "Our DFT code, HSE06 single point with band energies (8 atoms, 60 k-points, bands at 2 k-points): 96 s on 16 vCPUs (Intel Xeon).", "Our DFT code, r²SCAN single point with band energies (8 atoms, 5×5×5 k-mesh, bands at 4 k-points): 8 s on 4 vCPUs (AMD EPYC 9R45).", "Our DFT code, r²SCAN DFPT Γ-point phonons, permittivity and Born charges with their ground state (8 atoms, 80 k-points, 288-point k-mesh for the density and further k-points of its own for the field's response): 86 s on 16 vCPUs (AMD EPYC).", "pydefect, finite-size charge corrections, 53 runs: 1 to 3 s each on 4 vCPUs (AMD EPYC), summing to 2.0 min.", "Its runs, timed or not, include those on the perfect crystal, and the semilocal search for the defect's structures."]}}